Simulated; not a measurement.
{"formula": "Sc2IrSi2", "space_group": "P4/mbm", "property": "relaxed structure and formation energy", "method": {"name": "r²SCAN", "program": "dft", "known_error": "On alloys and other crystals with few anions or none in our tests, it missed measured formation enthalpies by 0.05 eV per atom and volumes by 1.5% on average. Its competing phases and elements may have used any of our builds. Put on one zero, their energies agreed within 0.13 meV per atom in nine of ten, but about one magnetic run in fifty ended in another state."}, "notes": ["A learned potential took the relaxation's first steps, and DFT finished it. No distortion of lower symmetry was looked for, except any that an order of spins or orbitals brings, so the crystal may be unstable against one.", "The values with spin–orbit coupling rest on a further run, with no atom moved. All the others leave it out.", "The hull is built from a list of measured and predicted phases of these elements, in the same method. Most of those were relaxed by a learned potential and then loosely by DFT, which in a few left the potential's cell as it was.", "In our tests the cohesive energies of 22 transition metals missed by 0.4 eV per atom on average, and a compound carries its elements' errors in proportion.", "The states at the Fermi level are averaged over about 0.1 eV.", "The formation energy is relative to hcp Sc (ferromagnetic in r²SCAN, unlike the real metal; the moments lower that metal by about 40 meV per Sc atom), fcc Ir and diamond Si."], "caution": "Some of these results are doubtful; see the notes after them.", "values": {"formation_energy_eV_per_atom": -1.085, "energy_above_hull_meV_per_atom": 12, "cohesive_energy_eV_per_atom": 5.99, "band_gap_eV": 0.0, "states_at_fermi_level_per_eV_per_atom": 0.57, "unenhanced_sommerfeld_coefficient_mJ_per_K2_per_mol_of_atoms": 1.35, "density_g_per_cm3": 6.82, "volume_Å3_per_atom": 16.48, "magnetic_order": "none", "formation_energy_with_spin_orbit_eV_per_atom": -1.081, "band_gap_with_spin_orbit_eV": 0.0, "states_at_fermi_level_with_spin_orbit_per_eV_per_atom": 0.58, "dimensions_of_bonding": 3, "is_polar": false, "nearest_neighbours_Å": {"Si–Si": 2.39, "Ir–Si": 2.45, "Sc–Si": 2.7}, "neighbours": {"Sc": "6 Si (2 at 2.70 and 4 at 2.85 Å), 5 Sc (1 at 3.07 and 4 at 3.29 Å) and 4 Ir at 3.12 Å", "Ir": "4 Si at 2.45 Å and 8 Sc at 3.12 Å [cuboctahedron]", "Si": "1 Si at 2.39 Å, 2 Ir at 2.45 Å and 6 Sc (2 at 2.70 and 4 at 2.85 Å)"}, "lowest_mixture_of_other_formulas": [{"formula": "Sc3IrSi3", "space_group": "Pnma", "share_of_atoms": 0.7, "formation_energy_eV_per_atom": -1.04, "structure_is_from": "the Materials Project"}, {"formula": "ScIrSi", "space_group": "Pnma", "share_of_atoms": 0.3, "formation_energy_eV_per_atom": -1.234, "structure_is_from": "the Materials Project"}], "energy_above_that_mixture_meV_per_atom": 12}, "structure": {"cell": {"a": 6.287, "c": 4.17}, "sites": [["Sc", "4g", 0.1728, 0.6728, 0], ["Ir", "2b", 0, 0, 0.5], ["Si", "4h", 0.3654, 0.8654, 0.5]], "relaxed_in": "r²SCAN", "before_relaxation": {"source": "a calculated one from the Open Quantum Materials Database", "space_group": "P4/mbm", "cell": {"a": 6.319, "c": 4.169}, "sites": [["Sc", "4g", 0.1724, 0.6724, 0], ["Ir", "2b", 0, 0, 0.5], ["Si", "4h", 0.3655, 0.8655, 0.5]]}}, "notes_on_the_results": {"notes": ["Learned potentials relaxed some other structures of this formula and put them higher, and DFT didn't calculate them, so one may still be lower. The nearest is in space group C2/m, and is estimated to lie about 30 meV per atom higher.", "The relaxed crystal is itself among the listed phases, one from OQMD.", "No lower state came from starting with parallel or opposed spins."]}, "run_times": {"relaxation_and_ground_state": ["The learned potential PET-MAD, first guess at the structure, which DFT may not use (10 atoms): 13 s on 4 vCPUs (AMD EPYC).", "r²SCAN single point, 10 runs: from 9 s (10 atoms, 192 k-points, light settings) to 26 s (20 atoms, 96 k-points, spin-polarised, light settings) on 4 vCPUs (AMD EPYC), summing to 2.8 min.", "r²SCAN single point (20 atoms, 96 k-points, spin-polarised, light settings): 14 s on 16 vCPUs (AMD EPYC).", "r²SCAN relaxation (10 atoms, 216 k-points, 4 steps): 13 s on 4 vCPUs (AMD EPYC).", "r²SCAN single point with band energies (10 atoms, 300 k-points, bands at 153 k-points): 7 s on 16 vCPUs (AMD EPYC).", "r²SCAN single point with density of states (10 atoms, 175 k-points, 1,400-point k-mesh for the density of states): 8 s on 16 vCPUs (AMD EPYC).", "r²SCAN+SOC single point with density of states (10 atoms, 175 k-points, 1,400-point k-mesh for the density of states): 21 s on 16 vCPUs (AMD EPYC).", "Together these used 26 vCPU-minutes."]}}